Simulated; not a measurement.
{"series": "Pt(CH3)(CO)2*, on the clean faces of conductors", "what_changes": "the face", "about": "These values are gathered from the members' own records, and the series may have further members that aren't given here. A pair of members is compared in the methods that have both. The methods disagree on it if two put it in opposite orders, each by more than any stated margin, and it's otherwise too close to tell if one is within that margin. Signs are counted likewise. A percentage is null where the mean size is within the margin. Agreement between methods doesn't show that they're right.", "quantities": [{"quantity": "the energy of Pt(solid) + 3 CH4(g) + 2 H2O(g) → Pt(CH3)(CO)2* + 6.5 H2(g), in eV", "methods_and_checks": ["Plane-wave PAW DFT. rev-vdW-DF2 made the structures and vibrations, from starts that learned potentials proposed, and r²SCAN+rVV10, optB88-vdW and RPBE are single points on those structures. optB88-vdW is close kin to rev-vdW-DF2, so their agreement shows little, and RPBE has no dispersion, so it binds large fragments too weakly. A star marks what is adsorbed. Each fragment is alone in its cell on a clean face, where a film that grows is crowded and rough. Energies are electronic, with no zero-point energy unless they say so. Against 9 binding energies of H, O and small molecules on Ru, Rh and Ir, derived from measurements, the mean absolute error was 0.33 eV (29% of the mean size) in rev-vdW-DF2, 0.49 (43%) in r²SCAN+rVV10, 0.33 (29%) in optB88-vdW and 0.29 (25%) in RPBE. In rev-vdW-DF2, all of them were too strong. RPBE's error is mostly that of NH₃ and two alkanes, which it binds too weakly or not at all. In rev-vdW-DF2, 7 differences between them of over 0.2 eV (0.61 on average) were 25% off, and 100% had the right sign. So rev-vdW-DF2 missed our pass mark (0.2 eV and 25%, with differences under 50% off and 85% right in sign). Trends between faces are barely tested. No measured case had a halogen, a precursor or a large ligand, or was on Mo or a compound. In all 26 whole reactions that were checked against tabulated enthalpies (of metal halides, carbonyls and RuO₄), all four methods put the way from the gaseous precursor to the film too far uphill, by a mean 1.6 to 1.9 eV a molecule (47% to 57% of the mean size). Their spread doesn't show this error, and how it's shared among the steps is unknown."], "members": [{"member": "Pt(111)", "note": "It has a ligand that touches its Pt only by another atom than the usual C, which is 2.75 Å away.", "rev-vdW-DF2": 3.09, "r²SCAN+rVV10": 3.24, "optB88-vdW": 2.97, "RPBE": 4.24}, {"member": "PtSi(011)", "rev-vdW-DF2": 4.08, "r²SCAN+rVV10": 4.48, "optB88-vdW": 3.85, "RPBE": 4.65}], "agreement": {"margin": 0.05, "all methods but RPBE": {"on_each_member's_sign": {"agree": 2, "disagree": 0}, "on_each_pair's_order": {"agree": 1, "disagree": 0}}, "all methods": {"on_each_member's_sign": {"agree": 2, "disagree": 0}, "on_each_pair's_order": {"agree": 1, "disagree": 0}}, "r²SCAN+rVV10 against rev-vdW-DF2": {"on_each_member's_sign": {"agree": 2, "disagree": 0}, "on_each_pair's_order": {"agree": 1, "disagree": 0}, "mean_difference": 0.275, "mean_absolute_difference_as_percent_of_the_mean_size": 7.7, "mean_absolute_difference_in_changes_between_members_as_percent_of_their_mean_size": 25.3}, "optB88-vdW against rev-vdW-DF2": {"on_each_member's_sign": {"agree": 2, "disagree": 0}, "on_each_pair's_order": {"agree": 1, "disagree": 0}, "mean_difference": -0.175, "mean_absolute_difference_as_percent_of_the_mean_size": 4.9, "mean_absolute_difference_in_changes_between_members_as_percent_of_their_mean_size": 11.1}, "RPBE against rev-vdW-DF2": {"on_each_member's_sign": {"agree": 2, "disagree": 0}, "on_each_pair's_order": {"agree": 1, "disagree": 0}, "mean_difference": 0.86, "mean_absolute_difference_as_percent_of_the_mean_size": 24.0, "mean_absolute_difference_in_changes_between_members_as_percent_of_their_mean_size": 58.6}}}]}